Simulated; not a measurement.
{"material": "amorphous Zn₄₁In₂₉Si₂₃Sn₇ oxide", "family": "amorphous oxide semiconductors", "design": {"base": "Zn", "second": "Si", "second_percent": 23, "third": "In", "third_percent": 29, "fourth": "Sn", "fourth_percent": 7}, "nominal_atomic_percent": {"In": 11.86, "O": 59.1, "Si": 9.41, "Sn": 2.86, "Zn": 16.77}, "method": "One cell of this glass, which learned potentials quenched from the melt and DFT then relaxed. One cell's values scatter about the glass's. Springs kept the hot anions from pairing. So fast a quench leaves more disorder than a real glass has, and the composition may really crystallise or unmix. VASP then calculated the cells in r²SCAN+rVV10 at one k-point, without spin. A cell counts as relaxed if no force is over 0.15 eV/Å. A learned potential proposes how the ions follow a strain or a field, and directions in which it slides are pinned. That can leave one cell's modulus a fifth too high. The moduli are Voigt's averages, an upper bound. Neighbours are counted within 1.32 times the cation's usual distance to its three nearest anions, and their means are over the cations. The mean bond length averages each kind of bond's median. The formation energy is from the elements' crystals and molecules, whose runs had their own cutoff and k-meshes, with no correction. The electrons' responses are plain r²SCAN's. ε∞ is from our DFT code, by perturbation theory on a 3×3×3 mesh, with the cells as VASP had relaxed them. The ions' part of κ is VASP's, with Born charges from a finite field at one k-point. The spectrum is VASP's, of independent electrons on a 3×3×3 mesh, with the empty bands raised by HSE06's shift. Tauc's line is fitted where α is 30,000 to 200,000 per cm, and no gap is given where it ends well below the cells' lowest transitions. The index is at 633 nm, from our DFT code's ε∞, with that spectrum's dispersion.", "check_against_measurements": {"summary": "Against measurements on dense films and bulk glasses of oxides and oxynitrides, this method's mean error, and its root-mean-square error in a change, were: density 1% low and 5% (45 cases); Young's modulus 18% low and 21% (29 cases); index 1% high and 3% (34 cases); dielectric constant κ 3% low and 37% (76 cases); Tauc gap 13% low and 23% (31 cases, and 1 with no value). Over amorphous materials of all sorts, they were 1% high and 2% for 50 bond lengths, and 1% high and 13% for 53 coordination numbers. No formation energy or thermal conductivity was compared. Those cases had ε∞ from VASP's finite field at one k-point, so the index and κ with our DFT code's ε∞ haven't been compared with measurements.", "properties": {"density": {"bar": "met", "least_change_taken_as_resolved": "12%"}, "Young's modulus": {"bar": "missed, with an error in a change of 21% (23% among films), against a bar of 11% and 64% for predicting no change", "least_change_taken_as_resolved": "26%"}, "refractive index": {"bar": "missed, with an error in a change of 4.1% among films, against a bar of 3.5% and 19% for predicting no change", "least_change_taken_as_resolved": "7%"}, "dielectric constant κ": {"bar": "missed, with an error in a change of 37% (45% among films), against a bar of 15% and 90% for predicting no change", "least_change_taken_as_resolved": "57%"}, "mean bond length": {"bar": "missed, with an error in a change of 2.7% among films, against a bar of 2% and 22% for predicting no change", "least_change_taken_as_resolved": "4%"}, "mean coordination number": {"bar": "missed, with an error in a change of 13% (15% among films), against a bar of 10% and 69% for predicting no change", "least_change_taken_as_resolved": "17%"}}}, "atoms_in_the_cell": {"In": 12, "O": 61, "Si": 10, "Sn": 3, "Zn": 17}, "density_g_per_cm3": 5.286, "youngs_modulus_gpa": 84.603, "mean_coordination": 4.667, "mean_bond_length_angstrom": 1.981, "formation_energy_ev_per_atom": -2.053, "static_dielectric_constant": 12.192, "refractive_index": 1.925, "bulk_modulus_gpa": 79.698, "shear_modulus_gpa": 31.972, "electronic_dielectric_constant": 3.584, "hse06_gap_between_levels_at_gamma_ev": 2.996, "failures": [], "structure_from_the_learned_potential": {"cubic_cell_side_angstrom": 10.905, "positions_angstrom": {"In": [[2.041, 8.63, 9.426], [2.721, 9.373, 3.205], [9.565, 6.715, 9.945], [3.172, 0.173, 0.515], [3.124, 10.659, 6.795], [3.911, 1.693, 3.549], [5.107, 6.845, 3.797], [5.397, 7.828, 7.625], [1.762, 6.547, 4.398], [10.408, 3.758, 8.954], [7.71, 2.025, 8.871], [2.067, 3.378, 6.584]], "O": [[3.315, 7.665, 7.821], [4.984, 9.775, 6.973], [9.267, 8.4, 8.881], [2.37, 0.439, 2.663], [1.448, 9.798, 0.224], [3.153, 1.792, 10.043], [2.005, 1.326, 7.55], [7.625, 9.299, 7.05], [8.543, 10.871, 9.153], [9.035, 5.279, 8.488], [0.94, 6.676, 8.206], [2.424, 7.009, 10.757], [3.086, 3.137, 2.278], [5.801, 1.34, 8.342], [6.325, 3.671, 9.709], [1.445, 9.477, 7.568], [5.576, 2.773, 4.286], [0.841, 8.731, 2.611], [7.769, 6.662, 0.184], [4.912, 0.839, 1.72], [3.674, 5.605, 2.935], [8.176, 4.985, 2.035], [1.889, 2.603, 4.628], [10.785, 7.766, 0.387], [10.266, 10.316, 6.439], [10.61, 5.051, 10.81], [8.256, 9.527, 4.293], [8.893, 7.576, 2.541], [0.037, 4.186, 6.707], [0.367, 7.956, 5.431], [5.598, 4.135, 1.74], [6.214, 6.062, 7.431], [10.023, 1.027, 3.985], [0.871, 5.549, 2.881], [7.091, 0.761, 5.683], [6.518, 5.38, 4.293], [4.15, 3.207, 7.175], [3.25, 5.359, 8.799], [8.038, 2.205, 2.333], [5.362, 10.025, 3.693], [3.522, 4.711, 0.359], [3.328, 7.869, 4.402], [6.291, 7.078, 2.081], [3.612, 10.046, 9.556], [6.559, 8.989, 9.34], [9.108, 6.365, 5.63], [2.435, 5.581, 6.221], [0.54, 0.949, 9.664], [6.763, 9.757, 1.315], [7.258, 3.291, 6.966], [1.498, 3.375, 8.879], [10.582, 2.911, 2.299], [6.028, 7.822, 5.413], [4.209, 0.94, 5.49], [9.916, 10.218, 1.215], [9.144, 2.548, 10.423], [4.16, 9.296, 1.528], [8.787, 3.359, 4.377], [5.081, 6.605, 10.318], [1.699, 10.242, 5.149], [9.526, 2.132, 7.738]], "Si": [[0.654, 9.388, 6.136], [2.446, 6.284, 7.699], [1.813, 1.808, 9.112], [3.577, 5.983, 10.273], [9.392, 2.327, 3.243], [8.042, 9.376, 8.6], [0.269, 9.14, 1.154], [3.986, 4.416, 1.895], [5.421, 10.232, 2.087], [7.836, 6.586, 1.854]], "Sn": [[5.675, 2.187, 6.264], [6.454, 9.775, 5.404], [6.979, 3.762, 3.265]], "Zn": [[9.797, 0.768, 10.863], [9.317, 7.829, 4.495], [5.315, 10.507, 8.884], [10.397, 6.102, 6.954], [10.368, 0.416, 8.082], [6.28, 5.089, 0.096], [4.591, 2.912, 9.07], [0.913, 6.194, 1.054], [1.034, 0.928, 4.09], [9.2, 3.387, 6.236], [7.142, 4.762, 8.307], [6.106, 8.121, 0.24], [9.468, 3.873, 0.966], [7.277, 6.192, 5.855], [8.411, 9.561, 2.336], [8.915, 0.201, 5.337], [1.321, 3.683, 3.072]]}}, "structure_relaxed_by_dft": {"cubic_cell_side_angstrom": 10.882, "positions_angstrom": {"In": [[2.017, 8.609, 9.425], [2.765, 9.363, 3.222], [9.567, 6.707, 9.914], [3.165, 0.181, 0.511], [3.114, 10.623, 6.839], [3.877, 1.696, 3.558], [5.082, 6.804, 3.785], [5.366, 7.799, 7.648], [1.692, 6.566, 4.355], [10.39, 3.75, 8.93], [7.699, 2.02, 8.854], [2.071, 3.39, 6.559]], "O": [[3.275, 7.688, 7.768], [4.974, 9.741, 6.964], [9.267, 8.39, 8.851], [2.356, 0.431, 2.661], [1.463, 9.78, 0.251], [3.168, 1.806, 10.031], [1.995, 1.336, 7.544], [7.621, 9.309, 7.032], [8.534, 10.856, 9.154], [9.022, 5.28, 8.457], [0.916, 6.668, 8.189], [2.436, 6.979, 10.733], [3.072, 3.118, 2.238], [5.788, 1.344, 8.315], [6.334, 3.657, 9.687], [1.392, 9.479, 7.599], [5.548, 2.762, 4.276], [0.88, 8.675, 2.633], [7.774, 6.635, 0.18], [4.9, 0.854, 1.721], [3.662, 5.603, 2.847], [8.163, 4.964, 2.039], [1.89, 2.592, 4.608], [10.786, 7.761, 0.378], [10.229, 10.316, 6.428], [10.613, 5.046, 10.77], [8.216, 9.513, 4.295], [8.896, 7.564, 2.539], [0.051, 4.177, 6.688], [0.328, 7.934, 5.45], [5.603, 4.104, 1.722], [6.151, 6.025, 7.414], [10.003, 1.002, 3.993], [0.843, 5.515, 2.857], [7.041, 0.76, 5.665], [6.474, 5.336, 4.29], [4.141, 3.235, 7.157], [3.252, 5.378, 8.733], [7.992, 2.136, 2.36], [5.309, 9.994, 3.691], [3.57, 4.663, 0.288], [3.312, 7.819, 4.391], [6.294, 7.068, 2.086], [3.59, 10.041, 9.509], [6.554, 8.962, 9.323], [9.067, 6.318, 5.597], [2.402, 5.593, 6.173], [0.554, 0.969, 9.681], [6.77, 9.755, 1.325], [7.246, 3.288, 6.93], [1.51, 3.396, 8.867], [10.551, 2.859, 2.259], [6.009, 7.786, 5.4], [4.173, 0.935, 5.505], [9.925, 10.207, 1.255], [9.126, 2.557, 10.404], [4.174, 9.277, 1.5], [8.787, 3.351, 4.349], [5.09, 6.607, 10.259], [1.703, 10.193, 5.166], [9.514, 2.125, 7.714]], "Si": [[0.63, 9.37, 6.148], [2.42, 6.296, 7.65], [1.821, 1.829, 9.107], [3.591, 5.966, 10.218], [9.369, 2.288, 3.229], [8.035, 9.366, 8.583], [0.29, 9.115, 1.186], [3.987, 4.385, 1.845], [5.419, 10.226, 2.083], [7.839, 6.572, 1.852]], "Sn": [[5.648, 2.188, 6.254], [6.418, 9.742, 5.399], [6.965, 3.731, 3.259]], "Zn": [[9.802, 0.789, 10.881], [9.255, 7.821, 4.506], [5.319, 10.49, 8.872], [10.36, 6.089, 6.926], [10.374, 0.417, 8.083], [6.309, 5.075, 0.091], [4.584, 2.926, 9.055], [0.94, 6.175, 1.042], [1.03, 0.899, 4.118], [9.186, 3.388, 6.208], [7.138, 4.758, 8.278], [6.075, 8.114, 0.26], [9.463, 3.89, 0.956], [7.236, 6.153, 5.848], [8.408, 9.558, 2.35], [8.865, 0.222, 5.354], [1.307, 3.651, 3.04]]}}, "run_times": ["r²SCAN response to a field in our DFT code, 4 runs (100 to 103 atoms): 27 to 36 s each on one H100."]}